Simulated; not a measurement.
{"series": "Cu adatoms on metals' fcc (100) faces", "what_changes": "the substrate's metal", "about": "These values are gathered from the members' own records, and the series may have further members that aren't given here. A pair of members is compared in the methods that have both. The methods disagree on it if two put it in opposite orders, each by more than any stated margin, and it's otherwise too close to tell if one is within that margin. Signs are counted likewise. A percentage is null where the mean size is within the margin. Agreement between methods doesn't show that they're right.", "quantities": [{"quantity": "barrier for hopping, in the easiest direction, in eV", "methods_and_checks": ["Plane-wave PAW in the DFT code. Sites and paths were searched on a learned potential that was corrected to each member's first method, and were converged in every semilocal one, while any hybrid's values are single points. A barrier for hopping is the highest saddle on the lowest route that was found from the adatom's lowest site to a copy of it, less that site's energy. On flat faces, mostly of metals, r²SCAN+rVV10's barriers have a median error of 26% against 87 measurements, which misses our mark of 20%."], "members": [{"member": "Al(100)", "note": "Its own record lists a doubt.", "r²SCAN+rVV10": 0.57, "PBEsol": 0.571, "RPBE": 0.531}, {"member": "fcc Co(100)", "RPBE": 0.389, "r²SCAN+rVV10": 0.443}, {"member": "Ni(100)", "RPBE": 0.482, "r²SCAN+rVV10": 0.582}, {"member": "Cu(100)", "r²SCAN+rVV10": 0.624, "PBEsol": 0.63, "RPBE": 0.514}, {"member": "Rh(100)", "note": "Its own record lists a doubt.", "r²SCAN+rVV10": 0.656, "PBEsol": 0.675, "RPBE": 0.534}, {"member": "Pd(100)", "note": "Its own record lists a doubt.", "PBEsol": 0.77, "r²SCAN+rVV10": 0.745, "RPBE": 0.609}, {"member": "Ag(100)", "r²SCAN+rVV10": 0.72, "PBEsol": 0.743, "RPBE": 0.571}, {"member": "Ir(100)", "r²SCAN+rVV10": 0.722, "PBEsol": 0.741, "RPBE": 0.587}, {"member": "Pt(100)", "r²SCAN+rVV10": 0.829, "PBEsol": 0.853, "RPBE": 0.673}, {"member": "Au(100)", "r²SCAN+rVV10": 0.896, "PBEsol": 0.906, "RPBE": 0.721}], "agreement": {"margin": 0.02, "RPBE against r²SCAN+rVV10": {"on_each_member's_sign": {"agree": 10, "disagree": 0}, "on_each_pair's_order": {"agree": 40, "disagree": 0, "too_close_to_tell": 5}, "mean_difference": -0.118, "mean_absolute_difference_as_percent_of_the_mean_size": 17.3, "mean_absolute_difference_in_changes_between_members_as_percent_of_their_mean_size": 32.2}, "PBEsol against r²SCAN+rVV10": {"on_each_member's_sign": {"agree": 8, "disagree": 0}, "on_each_pair's_order": {"agree": 27, "disagree": 0, "too_close_to_tell": 1}, "mean_difference": 0.0159, "mean_absolute_difference_as_percent_of_the_mean_size": 2.2, "mean_absolute_difference_in_changes_between_members_as_percent_of_their_mean_size": 8.3}}}, {"quantity": "barrier for exchange with a surface atom, in eV", "methods_and_checks": ["Plane-wave PAW in the DFT code. Sites and paths were searched on a learned potential that was corrected to each member's first method, and were converged in every semilocal one, while any hybrid's values are single points. In an exchange the adatom takes a surface atom's place, and that atom becomes the adatom. On flat faces, mostly of metals, r²SCAN+rVV10's barriers have a median error of 26% against 87 measurements, which misses our mark of 20%."], "members": [{"member": "Al(100)", "note": "Its own record lists a doubt.", "r²SCAN+rVV10": 0.35, "PBEsol": 0.339, "RPBE": 0.351}, {"member": "Cu(100)", "r²SCAN+rVV10": 0.918, "PBEsol": 0.918, "RPBE": 0.77}, {"member": "Pd(100)", "note": "Its own record lists a doubt.", "PBEsol": 0.923, "r²SCAN+rVV10": 0.861, "RPBE": 0.756}, {"member": "Ag(100)", "r²SCAN+rVV10": 0.508, "PBEsol": 0.56, "RPBE": 0.376}, {"member": "Pt(100)", "r²SCAN+rVV10": 0.796, "PBEsol": 0.922, "RPBE": 0.656}, {"member": "Au(100)", "r²SCAN+rVV10": 0.318, "PBEsol": 0.385, "RPBE": 0.191}], "agreement": {"margin": 0.02, "all methods": {"on_each_member's_sign": {"agree": 6, "disagree": 0}, "on_each_pair's_order": {"agree": 11, "disagree": 1, "too_close_to_tell": 3}}, "PBEsol against r²SCAN+rVV10": {"on_each_member's_sign": {"agree": 6, "disagree": 0}, "on_each_pair's_order": {"agree": 11, "disagree": 1, "too_close_to_tell": 3}, "mean_difference": 0.0493, "mean_absolute_difference_as_percent_of_the_mean_size": 8.5, "mean_absolute_difference_in_changes_between_members_as_percent_of_their_mean_size": 18.6}, "RPBE against r²SCAN+rVV10": {"on_each_member's_sign": {"agree": 6, "disagree": 0}, "on_each_pair's_order": {"agree": 14, "disagree": 0, "too_close_to_tell": 1}, "mean_difference": -0.108, "mean_absolute_difference_as_percent_of_the_mean_size": 17.4, "mean_absolute_difference_in_changes_between_members_as_percent_of_their_mean_size": 17.7}}}, {"quantity": "adsorption energy, in eV", "methods_and_checks": ["Plane-wave PAW in the DFT code. Sites and paths were searched on a learned potential that was corrected to each member's first method, and were converged in every semilocal one, while any hybrid's values are single points. An adsorption energy is from the clean slab and the free atom, and is negative where the atom binds. Against 26 measured adsorption energies of metal atoms, nearly all on metals, r²SCAN+rVV10's median error is 26% (0.53 eV; always guessing the measured median gives 15%), and it binds too strongly in 21. That misses our mark of 10%."], "members": [{"member": "Al(100)", "note": "Its own record lists a doubt.", "r²SCAN+rVV10": -3.93, "PBEsol": -4.006, "RPBE": -3.135}, {"member": "fcc Co(100)", "RPBE": -2.673, "r²SCAN+rVV10": -3.336}, {"member": "Ni(100)", "RPBE": -2.788, "r²SCAN+rVV10": -3.733}, {"member": "Cu(100)", "r²SCAN+rVV10": -3.412, "PBEsol": -3.362, "RPBE": -2.49}, {"member": "Rh(100)", "note": "Its own record lists a doubt.", "r²SCAN+rVV10": -3.979, "PBEsol": -3.922, "RPBE": -2.991}, {"member": "Pd(100)", "note": "Its own record lists a doubt.", "PBEsol": -3.778, "r²SCAN+rVV10": -3.774, "RPBE": -2.809}, {"member": "Ag(100)", "r²SCAN+rVV10": -3.056, "PBEsol": -3.053, "RPBE": -2.191}, {"member": "Ir(100)", "r²SCAN+rVV10": -4.459, "PBEsol": -4.354, "RPBE": -3.401}, {"member": "Pt(100)", "r²SCAN+rVV10": -4.404, "PBEsol": -4.302, "RPBE": -3.32}, {"member": "Au(100)", "r²SCAN+rVV10": -3.642, "PBEsol": -3.592, "RPBE": -2.64}], "agreement": {"margin": 0.02, "all methods": {"on_each_member's_sign": {"agree": 10, "disagree": 0}, "on_each_pair's_order": {"agree": 42, "disagree": 3}}, "RPBE against r²SCAN+rVV10": {"on_each_member's_sign": {"agree": 10, "disagree": 0}, "on_each_pair's_order": {"agree": 42, "disagree": 3}, "mean_difference": 0.929, "mean_absolute_difference_as_percent_of_the_mean_size": 24.6, "mean_absolute_difference_in_changes_between_members_as_percent_of_their_mean_size": 27.4}, "PBEsol against r²SCAN+rVV10": {"on_each_member's_sign": {"agree": 8, "disagree": 0}, "on_each_pair's_order": {"agree": 27, "disagree": 1}, "mean_difference": 0.0359, "mean_absolute_difference_as_percent_of_the_mean_size": 1.5, "mean_absolute_difference_in_changes_between_members_as_percent_of_their_mean_size": 12.3}}}]}